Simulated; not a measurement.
{"formula": "Li2Nb4O11", "space_group": "C2/m", "property": "orbital make-up of the electronic states", "method": {"name": "r²SCAN+rVV10, with Löwdin's projections of the states", "program": "our DFT code", "known_error": "In our tests on 61 crystals, our DFT code and VASP agreed within 0.05 eV on a centre and 1 point on a share nine times in ten, but another choice of orbitals often changes a share by 10 to 60% of itself, and typically moves a centre by 0.1 eV, or by 0.3 for an early metal's d and 0.7 for a metal's p."}, "notes": ["Our DFT code projects the states on free atoms' orbitals, made orthogonal by Löwdin's method, and our own script averages over energy, so counts and shares are approximate.", "A shell's centre is the mean energy of the middle 80% of its filled states, over all its element's atoms, and its marks are the means around their 10% and 90% points. Its count includes its share of the bonds, so a formally empty shell has one too.", "What a shell has below the lowest energy that is counted, as in the 2s bands of N, O and F, is left out, so its count can be short.", "Energies are from the valence-band top, and states are counted down to −12 eV. A shell may have gaps between its marks, so its centre is a mean and needn't be a level. Weight in a distant band can pull a mark far out, and the centre too.", "The shares of the highest filled and the lowest empty state are means over any states that are degenerate with them. Those within 0.3 eV can differ, since a flatter band nearby can outweigh that state.", "The rest of the states lies in shells that aren't named, such as most elements' outer s, or in no orbital, as between the atoms. Most metals' empty p shells aren't projected on, so their neighbours' counts and shares take in part of that weight.", "The remaining notes are on the crystal's structure and ground state.", "In a wide-gap oxide of Ti, V, Nb, Ta, Mo or W, the gap in r²SCAN+rVV10 is typically 0 to 15% below the measured edge of absorption, by our tests."], "values": {"filled_shells": {"Nb 4d": {"electrons_per_atom": 2.6, "centre_eV": -3.31, "lower_mark_eV": -4.9, "upper_mark_eV": -1.6}, "O 2p": {"electrons_per_atom": 4.8, "centre_eV": -2.1, "lower_mark_eV": -4.5, "upper_mark_eV": -0.5}}, "shares_within_0.3_eV_of_the_valence_band_top_percent": {"O 2p": 97, "Nb 4d": 1, "the rest": 2}, "shares_within_0.3_eV_of_the_conduction_band_bottom_percent": {"Nb 4d": 94, "O 2p": 5, "the rest": 1}, "shares_of_the_highest_filled_state_percent": {"O 2p": 97, "Nb 4d": 2, "the rest": 1}, "shares_of_the_lowest_empty_state_percent": {"Nb 4d": 96, "O 2p": 3}}, "structure": {"cell": {"a": 15.496, "b": 3.727, "c": 11.072, "beta": 133.59}, "sites": [["Li", "4i", 0.1476, 0, 0.8539], ["Nb", "4i", 0.1709, 0, 0.1832], ["Nb", "4i", 0.3867, 0, 0.6141], ["O", "2a", 0, 0, 0], ["O", "4i", 0.1585, 0, 0.3914], ["O", "4i", 0.2179, 0, 0.0765], ["O", "4i", 0.3433, 0, 0.4117], ["O", "4i", 0.3391, 0, 0.7653], ["O", "4i", 0.4564, 0, 0.2345]], "relaxed_in": "r²SCAN+rVV10", "starting_structure": "a calculated one from the Alexandria database"}, "ground_state": {"method": "r²SCAN+rVV10", "program": "our DFT code", "energy_above_hull_meV_per_atom": 100, "magnetic_order": "none"}, "notes_on_the_results": {"notes": ["The remaining notes are on the crystal's structure and ground state.", "Another structure of this formula, one from the Materials Project in space group C2/c, lies 45 meV per atom below the crystal."]}, "run_times": {"this_property": ["Our DFT code, r²SCAN+rVV10 single point with density of states (17 atoms, 7×7×7 k-mesh, 16×16×16 k-mesh for the density of states): 1.8 min on 16 vCPUs (AMD EPYC)."]}}